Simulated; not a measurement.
{"formula": "Ca2TiWO6", "space_group": "P2_1/c", "property": "orbital make-up of the electronic states", "method": {"name": "r²SCAN+U (U = 1.4 eV on Ti and 3 eV on W), with Löwdin's projections of the states", "program": "our DFT code", "known_error": "In our tests on eleven compounds of Cr to Ni, VASP's U, which acts on other orbitals than our DFT code's, gave the d states 1 to 9 points more of the valence edge, in one made the lowest empty state another band's, and moved the d states' centre up by up to 0.4 eV and the anion's p down by up to 0.6 in the five where those were compared, while another choice of orbitals often changes a share by 10 to 60% of itself."}, "notes": ["Our DFT code projects the states on free atoms' orbitals, made orthogonal by Löwdin's method, and our own script averages over energy, so counts and shares are approximate.", "A shell's centre is the mean energy of the middle 80% of its filled states, over all its element's atoms, and its marks are the means around their 10% and 90% points. Its count includes its share of the bonds, so a formally empty shell has one too.", "What a shell has below the lowest energy that is counted, as in the 2s bands of N, O and F, is left out, so its count can be short.", "Energies are from the valence-band top, and states are counted down to −12 eV. A shell may have gaps between its marks, so its centre is a mean and needn't be a level. Weight in a distant band can pull a mark far out, and the centre too.", "The U lowers the filled states of the shell that it acts on and raises the empty ones, so these figures depend on its size.", "The shares of the highest filled and the lowest empty state are means over any states that are degenerate with them. Those within 0.3 eV can differ, since a flatter band nearby can outweigh that state.", "The rest of the states lies in shells that aren't named, such as most elements' outer s, or in no orbital, as between the atoms. Most metals' empty p shells aren't projected on, so their neighbours' counts and shares take in part of that weight.", "The empty d shell of Ca is projected on for the shares, and not for the counts.", "The d shell of Ca is wide enough to take in part of the neighbours' states, so its weight in the filled states can be too high.", "These states are calculated without spin–orbit coupling, which would split W 5d.", "The remaining notes are on the crystal's structure and ground state.", "The gap in r²SCAN+U may be too narrow, but a U on Mo or W can also open a gap in a crystal that is really a metal.", "The magnetic orders were compared without spin–orbit coupling, which is strong on W, and can change which is lowest.", "r²SCAN+U can choose the wrong magnetic order, or give one to a crystal that really has none."], "caution": "The crystal's structure or ground state is in some doubt; see the notes after the results.", "values": {"filled_shells": {"Ti 3d": {"electrons_per_atom": 2.0, "centre_eV": -5.19, "lower_mark_eV": -6.8, "upper_mark_eV": -1.8}, "W 5d": {"electrons_per_atom": 3.6, "centre_eV": -4.44, "lower_mark_eV": -6.9, "upper_mark_eV": -0.2}, "O 2p": {"electrons_per_atom": 5.1, "centre_eV": -4.5, "lower_mark_eV": -6.6, "upper_mark_eV": -2.9}}, "shares_within_0.3_eV_of_the_valence_band_top_percent": {"W 5d": 52, "O 2p": 36, "Ti 3d": 7, "Ca 3d": 2, "the rest": 2}, "shares_within_0.3_eV_of_the_conduction_band_bottom_percent": {"Ti 3d": 53, "W 5d": 37, "O 2p": 6, "Ca 3d": 3, "the rest": 1}, "shares_of_the_highest_filled_state_percent": {"W 5d": 56, "O 2p": 38, "Ca 3d": 3, "the rest": 3}, "shares_of_the_lowest_empty_state_percent": {"Ti 3d": 53, "W 5d": 40, "O 2p": 4, "Ca 3d": 2}}, "structure": {"cell": {"a": 5.43, "b": 5.567, "c": 9.44, "beta": 125.44}, "sites": [["Ca", "4e", 0.2626, 0.0487, 0.7488], ["Ti", "2a", 0, 0, 0], ["W", "2d", 0.5, 0, 0.5], ["O", "4e", 0.1596, 0.0254, 0.2478], ["O", "4e", 0.2444, 0.7165, 0.0481], ["O", "4e", 0.3397, 0.2068, 0.0458]], "relaxed_in": "r²SCAN+U (U = 1.4 eV on Ti and 3 eV on W)", "starting_structure": "a calculated one from the Materials Project"}, "ground_state": {"method": "r²SCAN+U", "program": "our DFT code", "energy_above_hull_meV_per_atom": 51, "magnetic_order": "antiferromagnetic"}, "notes_on_the_results": {"notes": ["The remaining notes are on the crystal's structure and ground state.", "The lowest calculated mixture of competing phases rests on the fitted energy of W, with which that metal's compounds are usually off by 0.1 eV for each of its atoms, and seldom by over 0.3. Alloys and other metal-rich compounds of W are left out in r²SCAN+U, and one of them might lower the mixture.", "The electrons with a U may settle in several states, and this is the lowest that a search found in this cell."]}, "run_times": {"this_property": ["Our DFT code, r²SCAN+U single point with density of states, 2 runs (40 atoms, 4×4×4 k-mesh, 392-point k-mesh for the density of states, spin-polarised): 3.6 to 5.2 min each on 16 vCPUs (AMD EPYC).", "Of these, the runs added for the analysis of the shells (methods run: r²SCAN+U) used 58 vCPU-minutes.", "Of these, the runs added for the analysis of the band edges (methods run: r²SCAN+U) used 83 vCPU-minutes.", "A calculation may also rest on runs that weren't added for it."]}}